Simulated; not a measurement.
{"formula": "BaCa3Al8", "space_group": "R3m", "property": "orbital make-up of the electronic states", "method": {"name": "r²SCAN, with Löwdin's projections of the states", "program": "our DFT code", "known_error": "In our tests on 61 crystals, our DFT code and VASP agreed within 0.05 eV on a centre and 1 point on a share nine times in ten, but another choice of orbitals often changes a share by 10 to 60% of itself, and typically moves a centre by 0.1 eV, or by 0.3 for an early metal's d and 0.7 for a metal's p."}, "notes": ["Our DFT code projects the states on free atoms' orbitals, made orthogonal by Löwdin's method, and our own script averages over energy, so counts and shares are approximate.", "A shell's centre is the mean energy of the middle 80% of its filled states, over all its element's atoms, and its marks are the means around their 10% and 90% points. Its count includes its share of the bonds, so a formally empty shell has one too.", "Energies are from the Fermi level, and states are counted down to −17 eV. A shell may have gaps between its marks, so its centre is a mean and needn't be a level. Weight in a distant band can pull a mark far out, and the centre too.", "Densities of states are of both spins, and are converged to about 5%, except beside narrow peaks and in dips. Those at the Fermi level are averaged over about 0.1 eV, so beside a steep edge they take in its tail.", "The rest of the states lies in shells that aren't named, such as most elements' outer s, or in no orbital, as between the atoms. Most metals' empty p shells aren't projected on, so their neighbours' counts and shares take in part of that weight.", "The empty d shells of Ba and Ca are projected on for the shares, and not for the counts.", "The d shells of Ba and Ca are wide enough to take in part of the neighbours' states, so their weight at the Fermi level can be too high.", "These states are calculated without spin–orbit coupling, which would split Ba 5p."], "structure": {"cell": {"a": 5.743, "c": 28.19}, "sites": [["Ba", "3a", 0, 0, 0], ["Ca", "3a", 0, 0, 0.1258], ["Ca", "3a", 0, 0, 0.5005], ["Ca", "3a", 0, 0, 0.6242], ["Al", "3a", 0, 0, 0.3127], ["Al", "3a", 0, 0, 0.8125], ["Al", "9b", 0.1658, 0.8342, 0.3988], ["Al", "9b", 0.1673, 0.8327, 0.8936]], "relaxed_in": "r²SCAN", "starting_structure": "a calculated one from the Alexandria database"}, "values": {"filled_shells": {"Ba 5p": {"electrons_per_atom": 5.9, "centre_eV": -13.41, "lower_mark_eV": -13.5, "upper_mark_eV": -11.5}, "Al 3p": {"electrons_per_atom": 2.5, "centre_eV": -2.68, "lower_mark_eV": -6.7, "upper_mark_eV": -0.5}}, "states_at_the_fermi_level_per_eV_per_atom": 0.48, "mean_states_per_eV_per_atom_in_ranges_from_the_fermi_level": {"−1.5 to 0 eV": 0.51, "−0.3 to 0 eV": 0.54, "0 to 0.3 eV": 0.42, "0 to 1.5 eV": 0.39}, "shares_at_the_fermi_level_percent": {"Al 3p": 53, "Ca 3d": 22, "Ba 5d": 9, "the rest": 17}, "states_at_the_fermi_level_per_eV_per_atom_of_its_element": {"Ba 5d": 0.51, "Ca 3d": 0.41, "Al 3p": 0.38}}, "ground_state": {"method": "r²SCAN", "program": "our DFT code", "energy_above_hull_meV_per_atom": 45, "magnetic_order": "none"}, "notes_on_the_results": {"notes": ["Within 1.5 eV of the Fermi level the density of states, per eV and atom and averaged over about 0.1 eV, is highest (0.68) at −1.40 eV. It stays above half of that from −2.58 to +0.83 eV, which reaches beyond those 1.5 eV. Within 1.5 eV of the Fermi level it is lowest (0.20) at +1.00 eV."]}, "run_times": {"this_property": ["Our DFT code, r²SCAN single point with density of states, 2 runs (12 atoms, 7×7×7 k-mesh, 14×14×14 k-mesh for the density of states): 36 to 52 s each on 16 vCPUs (AMD EPYC).", "Of these, the runs added for the analysis of the shells (methods run: r²SCAN) used 14 vCPU-minutes.", "Of these, the runs added for the analysis of the Fermi level (methods run: r²SCAN) used 9.6 vCPU-minutes.", "A calculation may also rest on runs that weren't added for it."]}}